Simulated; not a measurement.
{"formula": "Zn3(BO3)(PO4)", "space_group": "Cm", "property": "band gap", "method": {"name": "HSE06, without phonons or spin–orbit coupling, but for the values that name the coupling", "program": "dft"}, "notes": ["HSE06's band edges were sought on its k-mesh, at points where the ground state's bands lie at or near their edges, and where its own levels pointed to a narrower gap. So a place that symmetry doesn't fix is usually taken from those bands, and is only rough.", "Coordinates of k are in the reciprocal axes of the conventional cell."], "values": {"band_gap_eV": 5.31, "gap_type": "indirect", "valence_top_at": "near k = (0.32, 0, 0.24)", "conduction_bottom_at": "Γ", "least_direct_gap_eV": 5.42, "least_direct_gap_at": "Γ", "band_gap_with_spin_orbit_eV": 5.31}, "structure": {"cell": {"a": 9.728, "b": 12.738, "c": 4.891, "beta": 119.86}, "sites": [["Zn", "4b", 0, 0.1089, 0], ["Zn", "4b", 0.02, 0.363, 0.9975], ["Zn", "4b", 0.1911, 0.2493, 0.6926], ["B", "4b", 0.3603, 0.287, 0.3623], ["P", "2a", 0.1953, 0, 0.6936], ["P", "2a", 0.6498, 0, 0.6012], ["O", "2a", 0.0482, 0, 0.3604], ["O", "2a", 0.1471, 0, 0.9499], ["O", "2a", 0.5679, 0, 0.2373], ["O", "2a", 0.8303, 0, 0.7387], ["O", "4b", 0.0997, 0.4003, 0.7033], ["O", "4b", 0.2087, 0.2825, 0.3156], ["O", "4b", 0.2919, 0.1005, 0.7287], ["O", "4b", 0.3864, 0.2799, 0.1092], ["O", "4b", 0.4887, 0.294, 0.6639]], "relaxed_in": "r²SCAN", "starting_structure": "a measured one from the Crystallography Open Database"}, "ground_state": {"method": "r²SCAN", "program": "dft", "energy_above_hull_meV_per_atom": 5, "band_gap_eV": 3.95, "magnetic_order": "none"}, "notes_on_the_results": {"notes": ["Spin–orbit coupling doesn't change the gap in r²SCAN on this structure, and so is taken not to change HSE06's."], "on_the_method": {"known_error": "In our tests on crystals other than halides to which it gave 4 to 6 eV, HSE06 missed 14 measured band gaps by 0.4 eV on average, nearly always too narrow, and 28 edges of absorption by as much, either way."}}, "run_times": {"this_property": ["HSE06 single point with band energies (24 atoms, 24 k-points, bands at 3 k-points): 2.3 min on 16 vCPUs (AMD EPYC).", "r²SCAN+SOC single point with band energies (24 atoms, 45 k-points, with a search for the band edges): 6.5 min on 16 vCPUs (AMD EPYC).", "Together these used 2.4 vCPU-hours.", "Of these, the runs added for a study of the band edges with spin–orbit coupling used 1.7 vCPU-hours."]}}